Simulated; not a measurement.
{"formula": "FeNi", "space_group": "I4_1/amd", "property": "magnetic ground state among collinear orders", "method": {"name": "r²SCAN", "program": "dft", "known_error": "On metals of V to Ni other than oxides and halides in our tests, it told rightly whether a magnet has a net moment or is an antiferromagnet in 82 of 96, made strong magnets' net moments 14% too large on average, and gave moments to 13 of 22 that have no magnetic order. Its competing phases and elements may have used any of our builds. Put on one zero, their energies agreed within 0.13 meV per atom in nine of ten, but about one magnetic run in fifty ended in another state."}, "notes": ["The moments are spins alone, and a site's is that within a sphere whose radius is about 0.4 of its atom's shortest bond.", "Moments that are too large can reverse the polarisation's sign, as they do in iron.", "r²SCAN puts the magnetic metals Cr, Fe and Co too low in energy beside many of their compounds, so one that has been made can seem unstable, most of all where that element is among its competing phases.", "In our tests r²SCAN made most magnetic metals' net moments too large, a few by over half. A weak moment can be several times too large, and even a large one may not be real."], "caution": "Some of these results are doubtful; see the notes after them.", "values": {"magnetic_order": "ferromagnetic", "kind_of_order_is_decided_in_this_method": true, "net_moment_μB_per_formula_unit": 3.68, "magnetisation_T": 1.9, "site_moments_μB": {"Fe": 3.02, "Ni": 0.84}, "spin_polarisation_at_fermi_level_percent": -69, "list_of_orders": [{"order": "parallel spins", "energy_meV_per_magnetic_atom": 0}, {"order": "spins opposed in 3/4 of the Fe–Fe pairs at 2.53 Å, 1/4 at 4.33 Å and 3/4 at 5.76 Å", "energy_meV_per_magnetic_atom": 109}, {"order": "spins opposed in 3/4 of the Fe–Fe pairs at 2.53 Å, 1/4 at 4.33 Å and 1/4 at 5.76 Å", "energy_meV_per_magnetic_atom": 110}, {"order": "spins opposed in 1/4 of the Fe–Fe pairs at 2.53 Å, half at 4.33 Å and 3/4 at 5.76 Å", "energy_meV_per_magnetic_atom": 123}, {"order": "spins opposed in all of the Fe–Fe pairs at 2.53 Å, all at 4.33 Å and all at 5.76 Å", "energy_meV_per_magnetic_atom": 155}]}, "measured": ["Measured on Fe0.5Ni0.5 (alloy, Fm-3m): ordered moment 2.6 μB (for Fe, neutron diffraction and magnetometry).", "Measured on Fe0.5Ni0.5 (alloy, Fm-3m): ordered moment 0.78 μB (single crystal, for Ni, 300 K, disordered, neutron scattering).", "Measured on Fe0.5Ni0.5 (alloy, Fm-3m): ordered moment 2.54 μB (single crystal, for Fe, 300 K, disordered, neutron scattering).", "Measured on Fe0.5Ni0.5 (alloy, Fm-3m): ordered moment 0.67 μB (for Ni, neutron diffraction and magnetometry).", "Measured on FeNi (alloy, Fm-3m): ordered moment 2.6 μB (for Fe, neutron diffuse scattering).", "Measured on Ni50Fe50 (fcc, Fm-3m): saturation magnetisation 1.6 T.", "Measured on Ni50Fe50 (Fm-3m): saturation magnetisation 1.6 T (nominal composition, typical value).", "Measured on Fe50Ni50 (Fm-3m): saturation magnetisation 1.6 T (300 K, saturation flux density, quasi-static).", "Measured on Fe0.5Ni0.5 (alloy, Fm-3m): saturation moment per atom 1.56 μB (single crystal, 300 K, disordered, volume magnetization).", "Measured on FeNi (alloy, Fm-3m): saturation moment per atom 1.64 μB (magnetic induction).", "Measured on Fe0.5Ni0.5 (alloy, Fm-3m): saturation moment per atom 1.69 μB (experimental value quoted from Swartzendruber et al.)."], "structure": {"origin_choice": 2, "cell": {"a": 3.508, "c": 7.328}, "sites": [["Fe", "4a", 0, 0.75, 0.125], ["Ni", "4b", 0, 0.25, 0.375]], "relaxed_in": "r²SCAN", "starting_structure": "a calculated one from the Alexandria database"}, "ground_state": {"method": "r²SCAN", "program": "dft", "energy_above_hull_meV_per_atom": 47}, "notes_on_the_results": {"notes": ["By their coarse meshes of k-points, the list's energies can be several meV off.", "The polarisation is averaged over about 0.1 eV, and is negative since it favours the minority spin.", "The crystal lies 47 meV per atom above another structure of this formula, a measured one (COD 9010017) in space group P4/mmm.", "This is the lowest state found from 12 collinear starts. The list's distances and energies, per Fe or Ni atom, are from rougher runs with fewer k-points, on the structure relaxed from parallel spins. With the two compared states relaxed and with the full k-points, the best other state (spins opposed in 3/4 of the pairs at 2.53 Å, 1/4 at 4.33 Å and 1/4 at 5.76 Å) lies 108 meV per Fe or Ni atom higher. The list leaves out further states, from +133 up."]}}